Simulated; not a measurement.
{"formula": "La3YO6", "space_group": "R-3", "property": "barrier to an ion's migration", "of": {"ion": "O", "charge": -2, "mechanism": "vacancy", "path": "the easiest that leads in all three directions"}, "method": {"name": "r²SCAN in a supercell, on paths from nudged elastic bands in the learned potential PET-MAD", "program": "The DFT code, with UPET 0.3.1 and ASE 3.30 for the paths", "known_error": "For doubly charged ions in crystals without moments we have compared only four barriers with measurements, which plain r²SCAN missed by 0.1 to 0.3 eV, three of them too low."}, "notes": ["The barrier is the least energy, above the lowest form of one isolated vacancy, at which the hops that were found join into one network in three directions. The energy to make the vacancy, its binding to other defects, and zero-point motion are left out.", "The supercell has 60 atoms and repeats every 10.1 Å, with the crystal's lattice held. The vacancy is made by removing O²⁻, against a uniform background charge, so no polaron goes with it.", "The potential's own figures come from structures that the learned potential PET-MAD relaxed and DFT didn't. The potential was trained on r²SCAN, and has no notion of charge.", "Within one search, any second potential only recalculates the energies, with no atom moved, and its figures aren't given here.", "An element's sites are numbered in the order in which the structure lists them.", "The search follows a limited number of forms and hops, and can miss a lower path.", "Fixed settings of the search for hops, unless a run says otherwise: BFGS relaxes the defect's forms to 0.015 eV/Å or for 150 steps, whichever comes first. Each hop is first relaxed halfway along, in up to 5 of the roomiest ways past the atoms in between. Only hops that may bear on a barrier, and a few more, get a band, by one of those ways. Another way gets one only if its middle lies below that band's top, so a lower way can be missed. A band starts with 5 to 9 images between its ends, and has springs of 1 eV/Å² and the improved tangent. FIRE moves it to 0.3 eV/Å or for 25 steps, and then, with its top image climbing and looser limits for the others, to 0.04 eV/Å or for 80 steps. A band that passes a resting place is split there. A top image that hasn't settled is then moved on its own, by BFGS. A hop is given up if its ends relax to other places, if over 0.12 eV/Å is left on its top image, or if an atom jumps over 2.2 Å between images. In a larger cell BFGS relaxes each form and saddle to 0.01 eV/Å or for 110 steps, with a saddle kept from moving along its unstable mode, or along its band if none is found. It counts as lost there if its fastest atom's distance to one of its 4 nearest neighbours changes by over 0.3 Å. Any band still running 120 minutes into the search is stopped, and so is any relaxation at 180 minutes.", "Fixed settings of the denser bands in PET-MAD: up to 12 hops that still have no saddle, and may decide the easiest path or the barrier that was asked for, get such bands from two starts, and keep the lower. Those have 7 to 35 images between their ends, whatever number the run has set, and springs of 5 eV/Å². FIRE moves them whole for up to 250 steps, and only then do their top images climb, by BFGS. They are given up 220 minutes into the search, and in this potential the search's other two limits on time are 180 minutes longer than usual.", "Fixed settings of DFT's correction of a hop: it takes up to 10 quasi-Newton steps, which start from the potential's force constants and move no atom over 0.2 Å. They end once the next is predicted to change the energy by under 0.02 eV, or 0.06 after the last that is allowed, and that change is added. A saddle whose first forces reach 0.15 eV/Å (rms) is also tested by a step off it, if any step is left.", "The remaining notes are on the crystal's structure and ground state.", "The gap in r²SCAN is typically 20 to 30% too narrow, by our tests."], "caution": "Some of these results are doubtful; see the notes after them.", "values": {"barrier_in_all_three_directions_eV": 0.76, "hops_calculated_in_DFT": [{"between": "O1 and O1", "length_Å": 3.37, "saddle_above_the_lowest_form_eV": 0.48}, {"between": "O2 and O2", "length_Å": 3.0, "saddle_above_the_lowest_form_eV": 0.65}, {"between": "O2 and O1", "length_Å": 3.1, "saddle_above_the_lowest_form_eV": 0.76}, {"between": "O2 and O2", "length_Å": 3.13, "saddle_above_the_lowest_form_eV": 0.98}, {"between": "O2 and O1", "length_Å": 3.54, "direction": "along ⟨2 −1 2⟩", "saddle_above_the_lowest_form_eV": 1.25}], "energy_above_the_lowest_form_eV": {"O2": 0.0, "O1": 0.06}, "neighbours_of_the_moving_ion": {"at_the_limiting_saddle": "2 La at 2.28 to 2.31 Å, 2 more La at 2.86 Å and 5 O at 3.01 to 3.52 Å", "nearest_other_atom_there": "O at 3.72 Å", "nearest_La_there_had_they_not_moved": "2.04 to 2.17 Å", "nearest_La_when_it_is_on_its_lattice_site": "3 at 2.40 to 2.47 Å"}, "by_the_learned_potential_alone": {"barrier_in_all_three_directions_without_size_correction_eV": null, "energies_along_the_limiting_hop_without_size_correction_eV": [0.0, 0.56, 1.14, 1.3, 1.22, 0.7, 0.16], "limiting_hop_bows_by_Å": 0.7}}, "structure": {"cell": {"a": 10.145, "c": 11.787}, "sites": [["La", "18f", 0.0384, 0.2661, 0.2089], ["Y", "3a", 0, 0, 0], ["Y", "3b", 0, 0, 0.5], ["O", "18f", 0.0274, 0.1845, 0.8776], ["O", "18f", 0.0303, 0.2121, 0.4056]], "relaxed_in": "r²SCAN", "starting_structure": "a calculated one from the Alexandria database"}, "ground_state": {"method": "r²SCAN", "program": "dft", "energy_above_hull_meV_per_atom": 4, "magnetic_order": "none"}, "notes_on_the_results": {"notes": ["As the potential relaxes it in this supercell, without DFT, the vacancy is lowest at O2. It is 0.15 eV higher at O1.", "The barrier isn't corrected for the strain between the defect and its periodic copies, which is often worth 0.1 eV. The potential's correction, from a cell of 180 atoms (15.6 Å), wasn't applied, since the potential misses r²SCAN's energy for a form or saddle here by over 0.2 eV. With the larger cell's energies, the potential's own barrier would go from 1.30 to 0.88 eV. No elastic band was run there, and its forms and saddles were only relaxed again, so one of them may have turned into another. By a sum over point charges, the charge's interaction with its copies makes the barrier too high by about 0.5 eV divided by the static permittivity, which wasn't calculated.", "On the potential's vacancy and saddle, r²SCAN found forces of 0.55 eV/Å (rms). Relaxing them in r²SCAN moved atoms by up to 0.17 Å. That took 3 steps for the vacancy and 2 steps for the saddle.", "Of 14 candidate hops, the potential has a finished band for 9. With no correction for the cell's size, it has the limiting hop's top at 1.30 eV. The lowest hops that this calculation left to the potential are one from O2 to O2, of 3.49 Å in the ab plane, with its top at 1.06 eV; one from O1 to O1, of 3.03 Å along ⟨1 −2 0⟩, at 1.42 eV; one from O2 to O1, of 3.74 Å, at 1.77 eV. Those with no finished band include one from O2 to O1, of 3.84 Å, whose roughly relaxed middle lies at 1.90 eV.", "The easiest path takes 0.76 eV, by a calculation that rests partly on structures which only the potential relaxed.", "The potential's own barrier has no value, since the top of a hop that may decide the barrier changes from 1.30 to 0.88 eV between supercells of 60 and 180 atoms. Taken as they stand, its energies give 1.30 eV in this supercell.", "The remaining notes are on the crystal's structure and ground state.", "Learned potentials relaxed some other structures of this formula and put them higher, and DFT didn't calculate them, so one may still be lower."]}, "run_times": {"this_property": ["The learned potential PET-MAD, relaxations and nudged elastic bands for a vacancy's hops, then single points of the smaller cell in PET-OMat (59 atoms, at least 9 paths, minima and saddles relaxed again with 179 atoms): 4.0 min on 16 vCPUs (AMD EPYC).", "The learned potential PET-MAD, finite-difference Hessian to precondition DFT's steps, 7 runs (59 atoms): 40 to 67 s each on 4 vCPUs (AMD EPYC), summing to 6.0 min.", "r²SCAN single point, 25 runs (59 atoms, 1 k-point, charged cell): 17 to 22 s each on 4 vCPUs (AMD EPYC), summing to 8.4 min.", "Together these used 2.0 vCPU-hours."]}}